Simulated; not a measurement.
{"formula": "RhIr5", "space_group": "Cmmm", "property": "Bader charges", "method": {"name": "r²SCAN, with Bader's analysis of the density", "program": "our DFT code", "known_error": "In our tests on over 100 crystals, our DFT code's and VASP's mean charges of an element differed by 0.01 e in the median, and by about 0.3 e at most, in perchlorates, where our DFT code's match a calculation with all the electrons."}, "notes": ["A Bader charge is not an oxidation state: in a salt it's usually smaller, and in an alloy it also counts how the atoms share the space.", "Our own script averages the atoms' charges, and gives any maximum of the density on a bond between two like atoms of a non-metal or metalloid to those atoms.", "Electrons between the atoms, as in an electride, count as an atom's unless the density has a maximum there.", "The values leave out spin–orbit coupling."], "values": {"mean_charges_e": {"Rh": 0.13, "Ir": -0.03}, "mean_basin_volumes_Å3": {"Rh": 12.8, "Ir": 14.4}}, "structure": {"cell": {"a": 3.836, "b": 11.511, "c": 3.836}, "sites": [["Rh", "2a", 0, 0, 0], ["Ir", "2c", 0.5, 0, 0.5], ["Ir", "4i", 0, 0.3317, 0], ["Ir", "4j", 0, 0.1666, 0.5]], "relaxed_in": "r²SCAN", "starting_structure": "a calculated one from the Alexandria database"}, "ground_state": {"method": "r²SCAN", "program": "our DFT code", "energy_above_hull_meV_per_atom": 1, "magnetic_order": "none"}, "run_times": {"this_property": ["Our DFT code, r²SCAN single point with Bader charges (6 atoms, 972 k-points): 25 s on 4 vCPUs (Intel Xeon)."]}}